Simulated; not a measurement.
{"formula": "K2Mn3Cl8", "space_group": "R-3m", "property": "relaxed structure and formation energy", "method": {"name": "r²SCAN+U+rVV10 (U = 1.7 eV on Mn)", "program": "dft", "known_error": "On oxides and halides with a U in our tests, it missed measured formation enthalpies by 0.03 eV per atom and volumes by 2% on average. Its competing phases and elements may have used any of our builds. Put on one zero, their energies agreed within 0.13 meV per atom in nine of ten, but about one magnetic run in fifty ended in another state."}, "notes": ["A learned potential took the relaxation's first steps, and DFT finished it. No distortion of lower symmetry was looked for, except any that an order of spins or orbitals brings, so the crystal may be unstable against one.", "The hull is built from a list of measured and predicted phases of these elements, in the same method. Most of those were relaxed by a learned potential and then loosely by DFT, which in a few left the potential's cell as it was.", "The energies of the metals with a U, and of O₂, F₂ and Cl₂, each have a shift that is fitted to measured formation enthalpies.", "A label such as Cl1 counts that element's sites, in the structure's order.", "The formation energy is relative to bcc K, Mn's fitted energy and Cl₂'s fitted energy.", "In our tests on five chlorides and bromides, the gap in r²SCAN with a U was up to 1.5 eV too narrow.", "r²SCAN+U+rVV10 can choose the wrong magnetic order, or give one to a crystal that really has none."], "caution": "Some of these results are doubtful; see the notes after them.", "values": {"formation_energy_eV_per_atom": -1.824, "energy_above_hull_meV_per_atom": 29, "band_gap_eV": 4.11, "gap_is_direct": false, "least_direct_gap_eV": 4.14, "density_g_per_cm3": 2.52, "volume_Å3_per_atom": 26.7, "magnetic_order": "ferromagnetic", "kind_of_order_is_decided_in_this_method": false, "net_moment_μB_per_formula_unit": 15.0, "dimensions_of_bonding": 3, "is_polar": false, "nearest_neighbours_Å": {"Mn–Cl": 2.53, "K–Cl": 3.03}, "neighbours": {"K": "6 Cl (3 at 3.03 and 3 at 3.10 Å) [KCl₆ trigonal prism]", "Mn": "6 Cl (4 at 2.53 and 2 at 2.60 Å) [MnCl₆ octahedron, angles 86 to 94°]", "Cl1": "3 Mn at 2.60 Å", "Cl2": "2 Mn at 2.53 Å (96° apart) and 2 K at 3.03 and 3.10 Å"}, "shortest_distances_of_other_pairs_Å": {"Mn–Mn": 3.76}, "lowest_mixture_of_other_formulas": [{"formula": "KMnCl3", "space_group": "Pnma", "share_of_atoms": 0.769, "formation_energy_eV_per_atom": -1.919, "structure_is_from": "the Materials Project"}, {"formula": "MnCl2", "space_group": "R-3m", "share_of_atoms": 0.231, "formation_energy_eV_per_atom": -1.635, "structure_is_from": "the Materials Project"}], "energy_above_that_mixture_meV_per_atom": 29}, "structure": {"cell": {"a": 7.518, "c": 21.273}, "sites": [["K", "6c", 0, 0, 0.3407], ["Mn", "9d", 0.5, 0, 0.5], ["Cl", "6c", 0, 0, 0.0991], ["Cl", "18h", 0.1581, 0.8419, 0.232]], "relaxed_in": "r²SCAN+U+rVV10 (U = 1.7 eV on Mn)", "before_relaxation": {"source": "a calculated one, made by putting other elements into a structure from the Materials Project or the Crystallography Open Database and relaxing it with the learned potential PET-OMat", "space_group": "R-3m", "cell": {"a": 7.643, "c": 21.501}, "sites": [["K", "6c", 0, 0, 0.3433], ["Mn", "9d", 0.5, 0, 0.5], ["Cl", "6c", 0, 0, 0.101], ["Cl", "18h", 0.1547, 0.8453, 0.231]]}}, "notes_on_the_results": {"notes": ["Another state ties with parallel spins, which are shown by convention.", "Through its 6 Cl, Mn shares edges with 4 Mn. That count leaves out K.", "Another structure of this formula, one from Alexandria in space group C2/m, lies 4 meV per atom below the crystal, which counts as a tie, and has nearly the same volume.", "The relaxed crystal is itself among the listed phases, one built by analogy with a form of Na₂Mn₃Cl₈.", "The magnetic order is undecided, since the lowest states are too close to rank with confidence.", "Occupations of the d shells' natural orbitals, out of 1 for each spin, with U = 1.7 eV on Mn: Mn, majority 1.00 × 5 and minority 0.10, 0.09, 0.03, 0.02 × 2.", "The band gap runs from the top of the valence bands at Γ in the majority spin to the bottom of the conduction bands at Γ in the other. The least direct gap within one spin lies at Γ."]}, "run_times": {"relaxation_and_ground_state": ["The learned potential PET-OMat, first guess at the structure, which DFT may not use (13 atoms): 5 s on 4 vCPUs (AMD EPYC).", "r²SCAN+U+rVV10 single point, 5 runs (spin-polarised): from 14 s (13 atoms, 3×3×3 k-mesh, light settings) to 19 s (26 atoms, 16 k-points, light settings) on 4 vCPUs (Intel Xeon), summing to 82 s.", "r²SCAN+U+rVV10 single point, 6 runs (spin-polarised): from 8 s (26 atoms, 16 k-points, light settings) to 15 s (26 atoms, 64 k-points) on 16 vCPUs (Intel Xeon), summing to 64 s.", "r²SCAN+U+rVV10 relaxation (13 atoms, 3×3×3 k-mesh, spin-polarised, 5 steps): 8 s on 16 vCPUs (Intel Xeon).", "r²SCAN+U+rVV10 single point with band energies, 2 runs (13 atoms, 128 k-points, spin-polarised): 10 s (bands at 3 k-points) and 43 s (bands at 39 k-points) on 16 vCPUs (Intel Xeon).", "Together these used 39 vCPU-minutes."]}}